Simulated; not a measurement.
{"formula": "UCoAs2", "space_group": "P4/nmm", "property": "optical response and colour of a metal", "method": {"name": "r²SCAN", "program": "dft", "known_error": "In our tests on 21 metals, its reflectance near 633 nm missed the measured one by 4 percentage points in the median, but by 19 to 28 in copper, TiN and AuAl₂, and in an earlier test by 38 in VN."}, "notes": ["The spectrum is that of independent particles, without local fields or spin–orbit coupling. The free electrons' damping isn't calculated, but taken as 0.1 eV. The transitions between bands are smeared by 0.1 eV, and their lifetimes, which would smooth peaks and dips, are left out.", "A reflectance is a flat surface's at normal incidence, and the colour is that of its mirror reflection in daylight. They and ε are means over polarisations. The film is free-standing and has that mean ε, and the sunlight is AM1.5G. The sphere is far smaller than the wavelength, and a value for a range is a mean over photon energy. The dip is the lowest clear local minimum from 390 to 750 nm, and its place is only rough.", "These are the figures of the magnetic order that is given, and can change much with that order. The plasma energy and colour can be far off if the moments are false. Correlation, which makes the electrons of a narrow f band heavier, is left out, so the real plasma energies are probably lower. r²SCAN misplaces the f levels of uranium, so the transitions from or to them are unreliable.", "The lowest plasmon is taken as the first energy at which ε₁ rises through zero with an ε₂ under 2, or under 5 if that zero is sharp. The strongest peak of energy loss can lie far higher. Over 8 eV ε₁ often grazes zero, so the plasmon can be many eV wide, and another zero could have counted. Its energy hasn't been tested against measurement.", "The remaining notes are on the crystal's structure and ground state.", "A partly filled 5f shell has several states in r²SCAN, and a calculation can end in one that is up to 0.1 eV per atom above the lowest, with another gap and another ranking of the magnetic orders. In our tests, r²SCAN's volumes for metals with moments on uranium ran from 4% too small to 7% too large.", "DFT can miss strong correlation in the 5f bands of uranium, so the real states at the Fermi level may be quite different.", "r²SCAN can give a metal moments that are too large, or that the real one lacks, and can choose the wrong order."], "caution": "The crystal's structure or ground state is in some doubt; see the notes after the results.", "structure": {"origin_choice": 2, "cell": {"a": 4.016, "c": 8.989}, "sites": [["U", "2c", 0.25, 0.25, 0.2484], ["Co", "2a", 0.75, 0.25, 0], ["As", "2b", 0.75, 0.25, 0.5], ["As", "2c", 0.25, 0.25, 0.8518]], "relaxed_in": "r²SCAN", "starting_structure": "a measured one from the Crystallography Open Database"}, "values": {"unscreened_plasma_energy_of_free_electrons_eV": 3.62, "least_unscreened_plasma_energy_over_polarisations_eV": 1.31, "polarisation_of_plasmon_and_onset": "across c", "lowest_plasmon_eV": 17.6, "interband_onset_eV": null, "reflectance_percent": {"450 nm": 51, "550 nm": 48, "633 nm": 53, "650 nm": 54}, "permittivity_at_633_nm": {"ε1": 2.0, "ε2": 20}, "dip_in_reflectance": {"wavelength_nm": 530, "reflectance_percent": 47}, "interband_ε2": {"0.5 eV": 34, "0.75 eV": 27, "1 eV": 22, "1.25 eV": 22, "1.5 eV": 28, "2 eV": 19, "3 eV": 16, "5 eV": 9.5}, "colour_CIELAB": {"L*": 75, "a*": 4, "b*": -2, "C*": 5}, "sunlight_absorbed_by_an_opaque_piece_percent": 47, "daylight_through_a_10_nm_film_percent": 25, "width_of_hyperbolic_range_eV": 0.0, "absorption_of_a_small_sphere_in_water_um2_per_um3": {"400 to 700 nm": 12, "700 to 1350 nm": 4.4}, "mean_interband_ε2_from_800_to_2500_nm": 25}, "ground_state": {"method": "r²SCAN", "program": "dft", "energy_above_hull_meV_per_atom": 0, "magnetic_order": "ferrimagnetic", "kind_of_order_is_decided_in_this_method": false}, "notes_on_the_results": {"notes": ["The free electrons' plasma energy is 3.62 eV (4.3 across c and 1.3 along c). The plasmon is given for light polarised across c, where the crystal conducts best. That polarisation's ε₁ first rises through zero at 0.93 eV, but with an ε₂ of 28 that is too damped to count as a plasmon. The lowest zero that is sharp, or has little loss, is the plasmon at 17.60 eV.", "Up to 8 eV, the mean ε₂ of the transitions between bands has a local peak of 28 at 1.5 eV. For light polarised across c, the ε₂ of the transitions between bands is already over 1 at 0.3 eV, the lowest energy that is looked at, so no onset is given. A clear window, in which it stays under 1 just above the plasmon, is looked for only where the plasmon lies under 5 eV.", "At 633 nm, by axis, ε is −0.86 + 21i across c and 7.7 + 19i along c. Depending on the polarisation, it reflects 55% across c and 48% along c, a contrast of 8 points by the unrounded values.", "The absorption of a small sphere of it in water has no strong, clear peak between 0.5 and 5 eV, but rises to 50 μm² per μm³ by 5 eV. The sphere's plasmon needs ε₁ near −3.5 and a small ε₂.", "From 2.76 eV to 3.63 eV, ε₁ is negative for one polarisation and positive for another, and that is the widest of several such stretches. But to count as hyperbolic it has to be larger in size than ε₂ in both, and no such range is 0.05 eV wide. Within that stretch it comes nearest at 3.04 eV, where ε is −3.3 + 16i across c and 3.4 + 16i along c.", "The remaining notes are on the crystal's structure and ground state.", "The ground state's moments on uranium are the spins alone, without the orbital moments that spin–orbit coupling brings. The real moments on uranium, and their order, may be quite different, and in many such metals they vanish.", "The magnetic order is undecided, since the lowest states are too close to rank with confidence."]}, "run_times": {"this_property": ["r²SCAN single point with independent-particle optics (8 atoms, 648 k-points, 77 empty bands, spin-polarised): 51 min on 4 vCPUs (AMD EPYC)."]}}